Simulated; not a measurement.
{"formula": "Mg14CrCu", "space_group": "Amm2", "property": "Bader charges", "method": {"name": "r²SCAN, with Bader's analysis of the density", "program": "our DFT code", "known_error": "In our tests on over 100 crystals, our DFT code's and VASP's mean charges of an element differed by 0.01 e in the median, and by about 0.3 e at most, in perchlorates, where our DFT code's match a calculation with all the electrons."}, "notes": ["A Bader charge is not an oxidation state: in a salt it's usually smaller, and in an alloy it also counts how the atoms share the space.", "Our own script averages the atoms' charges, and gives any maximum of the density on a bond between two like atoms of a non-metal or metalloid to those atoms.", "Electrons between the atoms, as in an electride, count as an atom's unless the density has a maximum there.", "The remaining notes are on the crystal's structure and ground state.", "r²SCAN puts the magnetic metals Cr, Fe and Co too low in energy beside many of their compounds, so one that has been made can seem unstable, most of all where that element is among its competing phases.", "r²SCAN can give a metal moments that are too large, or that the real one lacks, and can choose the wrong order."], "caution": "Some of these results are doubtful; see the notes after them.", "values": {"mean_charges_e": {"Mg": null, "Cr": -3.22, "Cu": -3.32}, "mean_basin_volumes_Å3": {"Mg": 12.8, "Cr": 50.0, "Cu": 46.6}, "electrons_outside_the_atoms_per_formula_unit": null}, "structure": {"cell": {"a": 9.962, "b": 6.28, "c": 10.769}, "sites": [["Mg", "2a", 0, 0, 0], ["Mg", "2a", 0, 0, 0.4986], ["Mg", "4c", 0.25, 0, 0.6666], ["Mg", "4c", 0.2569, 0, 0.1663], ["Mg", "4d", 0, 0.2489, 0.2521], ["Mg", "4e", 0.5, 0.2475, 0.7434], ["Mg", "8f", 0.2674, 0.2459, 0.9224], ["Cr", "2b", 0.5, 0, 0.5007], ["Cu", "2b", 0.5, 0, 0.0034]], "relaxed_in": "r²SCAN", "starting_structure": "a calculated one from the Alexandria database"}, "ground_state": {"method": "r²SCAN", "program": "our DFT code", "energy_above_hull_meV_per_atom": 74, "magnetic_order": "antiferromagnetic"}, "notes_on_the_results": {"notes": ["The density has maxima away from the nuclei, whose 6.27 electrons per formula unit belong to no atom.", "Some are so faint that a small change of the density could remove them. Mg has +0.91 e with them and about +0.47 without, so its charge is not settled.", "The basins leave out 18% of the cell, where the density is under 0.001 electrons per bohr³ or belongs to no atom.", "The remaining notes are on the crystal's structure and ground state.", "A non-collinear magnetic order, of which none was calculated, is likely to be lower.", "In its magnetic order, a distortion shifts atoms by up to 0.01 Å, which is averaged out in the structure that is given."]}, "run_times": {"this_property": ["Our DFT code, r²SCAN single point with Bader charges (32 atoms, 360 k-points, spin-polarised): 10 min on 16 vCPUs (Intel Xeon)."]}}